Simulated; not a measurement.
{"formula": "BaSr2BiO6", "space_group": "P2_1/c", "property": "magnetic ground state among collinear orders", "method": {"name": "r²SCAN", "program": "dft", "known_error": "On oxides and halides that come out as metals without a U in our tests, it told rightly whether a magnet has a net moment or is an antiferromagnet in 25 of 44, and gave moments to 32 of 38 that have no magnetic order. Its competing phases and elements may have used any of our builds. Put on one zero, their energies agreed within 0.13 meV per atom in nine of ten, but about one magnetic run in fifty ended in another state."}, "notes": ["The moments are spins alone, and a site's is that within a sphere whose radius is about 0.4 of its atom's shortest bond.", "A label such as O1 counts that element's sites, in the structure's order.", "The values with spin–orbit coupling rest on a further run, with no atom moved and the spins started along c. All the others leave it out.", "r²SCAN can give a metal moments that are too large, or that the real one lacks, and can choose the wrong order."], "caution": "Some of these results are doubtful; see the notes after them.", "structure": {"cell": {"a": 6.066, "b": 6.472, "c": 10.509, "beta": 124.1}, "sites": [["Ba", "2a", 0, 0, 0], ["Sr", "4e", 0.2163, 0.0477, 0.7302], ["Bi", "2d", 0.5, 0, 0.5], ["O", "4e", 0.174, 0.1662, 0.4613], ["O", "4e", 0.2402, 0.738, 0.4033], ["O", "4e", 0.4138, 0.0927, 0.2842]], "relaxed_in": "r²SCAN", "starting_structure": "a calculated one from the Alexandria database"}, "values": {"magnetic_order": "ferromagnetic", "kind_of_order_is_decided_in_this_method": false, "net_moment_μB_per_formula_unit": 1.0, "magnetisation_T": 0.068, "site_moments_μB": {"O1": 0.03, "O2": 0.26, "O3": 0.2}, "spin_polarisation_at_fermi_level_percent": -97, "whole_band_gap_of_the_insulating_spin_eV": 2.97, "with_spin_orbit": {"sizes_of_spin_moments_μB": {"O": {"from": 0.03, "to": 0.26}}, "net_spin_moment_μB_per_formula_unit": 1.0}, "without_it_on_the_same_k_points": {"sizes_of_spin_moments_μB": {"O": {"from": 0.03, "to": 0.26}}, "net_spin_moment_μB_per_formula_unit": 1.0}, "list_of_orders": [{"order": "parallel spins", "energy_meV_per_magnetic_atom": 0}, {"order": "spins opposed in none of the O2–O3 pairs at 3.07 Å, all at 3.43 Å and all of the O3–O3 pairs at 3.59 Å", "energy_meV_per_magnetic_atom": 1.5}, {"order": "spins opposed in none of the O2–O3 pairs at 3.07 Å, none at 3.43 Å and all of the O3–O3 pairs at 3.59 Å", "energy_meV_per_magnetic_atom": 4.3}]}, "ground_state": {"method": "r²SCAN", "program": "dft", "energy_above_hull_meV_per_atom": 123}, "notes_on_the_results": {"notes": ["By their coarse meshes of k-points, the list's energies can be several meV off.", "The polarisation is averaged over about 0.1 eV, and is negative since it favours the minority spin.", "The magnetic order is undecided, since the lowest states are too close to rank with confidence. One of them has opposed spins and no net moment, and the values are for another.", "This is the lowest state found from 53 collinear starts. The list's distances and energies, per magnetic atom, are from rougher runs with fewer k-points, on the structure relaxed from parallel spins. With the full k-points, and relaxed only where that promised a gain, the best other state lies 1.6 meV per magnetic atom higher. The list leaves out further states, from +4.5 up. The atoms that count as magnetic here are 2/3 of the O.", "It is a half-metal, with its gap in the majority spin. The crystal's carriers and moments are those of holes in its anions' p bands. A functional without exact exchange spreads such holes too far, and so can a hybrid on the same symmetric structure. A real crystal would probably trap them, on single anions or in bonds between two, and not be a magnetic metal."]}}